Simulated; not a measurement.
{"formula": "ScNiAs", "space_group": "Pnma", "property": "electric field gradients and quadrupole couplings", "method": {"name": "r²SCAN", "program": "our DFT code", "known_error": "These runs use's own PAW data, which differ from the ground state's."}, "notes": ["The gradients are for atoms at rest. Vzz is the tensor's principal value of largest size. A coupling is the size of eQVzz/h, for the isotope's tabulated quadrupole moment Q (Stone, IAEA, INDC(NDS)-0833, 2021)."], "caution": "Some of these results are doubtful; see the notes after them.", "structure": {"cell": {"a": 6.523, "b": 3.862, "c": 7.217}, "sites": [["Sc", "4c", 0.0203, 0.25, 0.1908], ["Ni", "4c", 0.1371, 0.25, 0.5614], ["As", "4c", 0.2613, 0.25, 0.8832]], "relaxed_in": "r²SCAN", "starting_structure": "a calculated one from the Open Quantum Materials Database"}, "values": {"sites": {"Sc": {"Vzz_1e21_V_per_m2": -1.36, "asymmetry": 0.54, "isotope": "45Sc", "quadrupole_coupling_size_MHz": 7.24, "highest_NQR_line_MHz": 1.5}, "Ni": {"Vzz_1e21_V_per_m2": 1.46, "asymmetry": 0.68, "isotope": "61Ni", "quadrupole_coupling_size_MHz": 5.73, "highest_NQR_line_MHz": 3.08}, "As": {"Vzz_1e21_V_per_m2": 8.5, "asymmetry": 0.34, "Vzz_axis": "at 54° to its shortest bond (to Ni)", "isotope": "75As", "quadrupole_coupling_size_MHz": 63.9, "highest_NQR_line_MHz": 32.5}}}, "ground_state": {"method": "r²SCAN", "program": "our DFT code", "energy_above_hull_meV_per_atom": 0, "magnetic_order": "none"}, "notes_on_the_results": {"notes": ["By Löwdin's projections in our DFT code, As's p orbital along the axis of Vzz holds 1.33 electrons, and the two across it 1.40 each on average. These counts move charge from anions to cations, so they compare only between sites with like neighbours, and to about 0.03 electron. In our tests an imbalance of under 0.2 electron followed the gradient poorly.", "The gradient at Ni is less sure than the known error says. In our repeats of gradients over 0.3 × 10²¹ V/m² that passed our other checks, our DFT code's and VASP's sizes differed by over a quarter at 17 of 48 sites of Ni, against 4% of the sites of most other elements.", "At Sc and Ni, a coarser mesh of k-points may change the gradient by up to a quarter, or by 0.04 × 10²¹ V/m² where it is small.", "The remaining notes are on the crystal's structure and ground state.", "The ground state's bands, in r²SCAN, touch or overlap only slightly, and that functional can close a real gap."]}, "run_times": {"this_property": ["Our DFT code, r²SCAN single point with electric field gradients (12 atoms, 1,008 k-points): 46 s on 4 vCPUs (Intel Xeon).", "Our DFT code, r²SCAN single point with electric field gradients on a coarser k-mesh as a check (12 atoms, 500 k-points): 41 s on 4 vCPUs (Intel Xeon).", "Our DFT code, r²SCAN single point (12 atoms, 500 k-points): 17 s on 16 vCPUs (AMD EPYC).", "Together these used 10 vCPU-minutes."]}}